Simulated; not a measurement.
{"fragment": "F", "formula": "F", "face": "tetragonal WSi₂(112)", "about": "Part of a network of reactions for the thermal atomic layer deposition of WSi2 on itself. The slab was cut from the crystal at rev-vdW-DF2's lattice (a = 3.226, c = 7.858 Å), and is 8.4 Å thick, with its lowest 57% of atoms held and Si outermost. In rev-vdW-DF2 it had the lowest surface energy of 19 endings of 9 low-index faces that aren't polar, each in its smallest cell, at chemical potentials midway between those of the film's equilibria with its two neighbouring solids. In rev-vdW-DF2's tests of this slab with Cl, CO and an adatom, a finer k-mesh than the energies' moved an energy of adsorption by up to 0.005 eV (0.3%), a wider cell (where the site was the same) by 0.04 eV (2.4%), and more held layers by 0.09 eV (5.5%), where the percentages are of those energies' mean size. Its outer atoms shift off their symmetric places, in patterns that lie within 0.02 eV a cell of one another. The film is taken to be this form of the crystal, though it may grow in another, or be amorphous.", "method": "Plane-wave PAW DFT. rev-vdW-DF2 made the structures and vibrations, from starts that learned potentials proposed, and r²SCAN+rVV10, optB88-vdW and RPBE are single points on those structures. optB88-vdW is close kin to rev-vdW-DF2, so their agreement shows little, and RPBE has no dispersion, so it binds large fragments too weakly. A star marks what is adsorbed. Each fragment is alone in its cell on a clean face, where a film that grows is crowded and rough. Energies are electronic, with no zero-point energy unless they say so. The slab is W24Si60, with its lowest 48 atoms held, in a cell of 1.24 nm² by 22.5 Å, with a dipole correction. Its k-mesh is 2×2 shifted for structures and 3×3 for energies, which are extrapolated from a Gaussian smearing of 0.2 eV. Each energy had a search for lower electronic states. rev-vdW-DF2's also tested for a magnet, and the other methods have spin only where it found one. Free molecules and solids were relaxed in rev-vdW-DF2 too, in cells and meshes of their own, and each method has one cutoff for them and the slab. Atoms count as bonded within 1.22 times the sum of their covalent radii plus 0.1 Å, and hollows of different stacking aren't told apart. Wavenumbers are with the slab held still, so by the reduced mass the stretch of a bond to one of its atoms is too low, by up to about half where that atom is much the lighter.", "search": "The learned potential PET-MAD relaxed 32 starts, which were made by docking it at random sites. Another learned potential relaxed 48 more starts. DFT relaxed 2 of the proposed structures.", "known_errors": ["Against 9 binding energies of H, O and small molecules on Ru, Rh and Ir, derived from measurements, the mean absolute error was 0.33 eV (29% of the mean size) in rev-vdW-DF2, 0.49 (43%) in r²SCAN+rVV10, 0.33 (29%) in optB88-vdW and 0.29 (25%) in RPBE. In rev-vdW-DF2, all of them were too strong. RPBE's error is mostly that of NH₃ and two alkanes, which it binds too weakly or not at all. In rev-vdW-DF2, 7 differences between them of over 0.2 eV (0.61 on average) were 25% off, and 100% had the right sign. So rev-vdW-DF2 missed our pass mark (0.2 eV and 25%, with differences under 50% off and 85% right in sign). Trends between faces are barely tested. No measured case had a halogen, a precursor or a large ligand, or was on Mo or a compound.", "A random 75 early fragments were searched again, about three times as hard and from another seed. In rev-vdW-DF2 that found a state over 0.1 eV lower (3% of a mean formation energy) in 6 of them, by at most 0.8 eV. The larger ones among them had had about 50 to 65 starts on PET-MAD, where later ones have 112."], "adsorption_energy_eV": {"reaction": "F(g) → F*", "unpaired_electrons_in_the_gas": 1, "rev-vdW-DF2": -5.66, "r²SCAN+rVV10": -5.61, "optB88-vdW": -5.63, "RPBE": -5.26, "range": "0.40 eV, 7% of their mean size (0.05 eV without RPBE)", "signs": "agree"}, "formation_energy_eV": {"reaction": "HF(g) → F* + 0.5 H2(g)", "rev-vdW-DF2": -1.77, "r²SCAN+rVV10": -1.94, "optB88-vdW": -1.84, "RPBE": -1.58, "range": "0.36 eV, 20% of their mean size (0.17 eV without RPBE)", "signs": "agree"}, "desorption": {"about": "Whole, by detailed balance with an ideal gas, assuming that every collision sticks with no barrier, on 15 sites a nm². It may react sooner. The adsorbate's atoms vibrate harmonically on a rigid slab, with imaginary modes and those under 50 cm⁻¹ raised to that, which understates the entropy of what is loosely bound.", "°C": [200, 300, 400], "rev-vdW-DF2_zero_point_change_on_adsorbing_eV": 0.05, "free_energy_of_adsorption_at_10_Pa_eV": {"rev-vdW-DF2": [-4.64, -4.43, -4.22], "r²SCAN+rVV10": [-4.59, -4.38, -4.17], "optB88-vdW": [-4.61, -4.41, -4.2], "RPBE": [-4.24, -4.03, -3.82]}, "log10_rate_constant_per_s": {"rev-vdW-DF2": [-45.1, -34.7, -27.4], "r²SCAN+rVV10": [-44.6, -34.3, -27.0], "optB88-vdW": [-44.9, -34.5, -27.2], "RPBE": [-40.9, -31.2, -24.4], "range": [4.2, 3.5, 3.0], "range_without_RPBE": [0.5, 0.4, 0.4]}}, "in_rev-vdW-DF2": {"bonded": "F to 1 Si", "bonds_to_the_slab_Å": {"F1–Si(s)": [1.63]}, "bader_charge_e": -0.87, "work_function_eV": {"clean": 4.63, "with_it": 4.84}, "largest_move_of_a_slab_atom_Å": 0.09, "wavenumbers_cm-1": "123 143 613", "poses_and_their_eV_above_it_on_the_structures_mesh": [["F to 1 Si", 0.0], ["F to 1 Si", 0.73]], "structure_Å": "F1 0.00 0.00 1.71; Si(s) 0.09 -0.01 0.09"}, "run_times": ["a search for a fragment's poses with the learned potential PET-MAD (85 atoms): 71 s on 16 vCPUs (AMD EPYC).", "relaxations with a learned potential, and not DFT (85 atoms): 7 s on one shared H100.", "rev-vdW-DF2 relaxation of a slab, 3 runs (84 to 85 atoms): 26 to 87 s each on 16 vCPUs (AMD EPYC).", "rev-vdW-DF2 single point on a slab, with a search for lower electronic states, 3 runs (84 to 85 atoms): 18 to 300 s each on 16 vCPUs (AMD EPYC).", "r²SCAN+rVV10 single point on a slab, with a search for lower electronic states, 2 runs (84 to 85 atoms): 68 to 113 s each on 16 vCPUs (AMD EPYC).", "optB88-vdW single point on a slab, with a search for lower electronic states, 2 runs (84 to 85 atoms): 23 to 43 s each on 16 vCPUs (AMD EPYC).", "RPBE single point on a slab, with a search for lower electronic states, 2 runs (84 to 85 atoms): 18 to 32 s each on 16 vCPUs (AMD EPYC).", "rev-vdW-DF2 force constants of an adsorbate by finite differences in the DFT code (85 atoms): 66 s on 16 vCPUs (AMD EPYC)."]}